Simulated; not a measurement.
{"formula": "Rb2ZrF6", "space_group": "P-3m1", "property": "relaxed structure and ground state", "method": {"name": "PBE+D3", "program": "dft", "in_general": "The crystal is relaxed with density functional theory in a plane-wave PAW code, using PBE+D3, with spin. That is PBE, a GGA functional, with the D3(BJ) correction for dispersion forces. DFT starts from a learned potential's guess (PET-MAD or PET-OMat) where that lies near the starting structure, and from the starting structure too where the guess goes far. A few collinear magnetic orders are tried wherever a moment survives, and the relaxation keeps the starting symmetry unless such an order lowers it. All this is at 0 K, for perfectly ordered crystals, without zero-point energy, spin–orbit coupling or a Hubbard U."}, "structure": {"cell": {"a": 6.181, "c": 4.844}, "sites": [["Rb", "2d", "1/3", "2/3", 0.3066], ["Zr", "1a", 0, 0, 0], ["F", "6i", 0.1583, 0.8417, 0.7711]], "relaxed_in": "PBE+D3", "starting_structure": "a measured one from the Crystallography Open Database", "before_relaxation": {"space_group": "P-3m1", "cell": {"a": 6.16, "c": 4.82}, "sites": [["Rb", "2d", "1/3", "2/3", 0.309], ["Zr", "1a", 0, 0, 0], ["F", "6i", 0.167, 0.833, 0.794]]}}, "values": {"volume_Å3_per_atom": 17.81, "density_g_per_cm3": 3.9, "formation_energy_eV_per_atom": -3.444, "band_gap_eV": 6.91, "least_direct_gap_eV": 6.93, "magnetic_order": "none"}, "measured": ["Measured at an unlisted temperature: a = 6.160 Å and c = 4.820 Å (Bode and Teufer, Zeitschrift für anorganische und allgemeine Chemie 283, 18, 1956; COD 1534286). The relaxed volume is 1.2% larger. In the measured cell, the relaxed fractional coordinates put every atom within 0.15 Å of its measured place."], "notes_on_the_results": {"notes": ["Relaxed Rb₂ZrF₆: space group P-3m1, 9 atoms in the primitive cell, 17.81 Å³ per atom, 3.90 g/cm³", "Neighbours: Rb has 12 F (3 at 2.93, 6 at 3.11 and 3 at 3.20 Å) [RbF₁₂ anticuboctahedron]. Zr has 6 F at 2.03 Å [ZrF₆ octahedron]. F has 1 Zr at 2.03 Å and 4 Rb (1 at 2.93, 2 at 3.11 and 1 at 3.20 Å). The shortest Rb–Zr distance is 3.87 Å.", "Formation energy: −3.444 eV per atom, from bcc Rb (space group Im-3m), hcp Zr (space group P6_3/mmc) and F₂ molecules.", "Magnetism: no moments survive from a start with parallel spins.", "Band gap (PBE+D3): 6.91 eV, indirect, from a point near k = (0, 0.25, 0.32) to Γ. The least direct gap is 6.93 eV, at Γ. Here k is in the reciprocal axes of the conventional cell."]}, "run_times": {"this_calculation": ["PBE+D3 single point, 2 runs (9 atoms): 4 s (252 k-points) and 5 s (80 k-points, spin-polarised) on 4 vCPUs (Intel Xeon).", "PBE+D3 relaxation (9 atoms, 80 k-points, 6 steps): 12 s on 4 vCPUs (Intel Xeon).", "PBE+D3 single point with band energies, 2 runs (9 atoms, 80 k-points): 3 s (bands at 15 k-points) and 7 s (bands at 69 k-points) on 4 vCPUs (Intel Xeon).", "s-dftd3, D3 dispersion energies at several volumes (9 atoms): 1 s on 4 vCPUs (AMD EPYC).", "Together these used 2.1 vCPU-minutes."]}}